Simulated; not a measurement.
{"formula": "Pr12Re5C15", "space_group": "P-62m", "property": "plasma frequency and Fermi velocity", "method": {"name": "r²SCAN", "program": "Our DFT code and BoltzTraP2 26.3.1", "known_error": "In our tests on 28 metals, its plasma frequencies missed the measured ones by 13% in the median and were mostly too high, most of all in the magnets Fe and FeSn, at 1.7 and 2.6 times the measured."}, "notes": ["BoltzTraP2 interpolated the bands from 108 irreducible k-points. The sums over the Fermi surface are at 300 K, without spin–orbit coupling. The plasma frequency is Drude's, unscreened. All electrons are taken to have one mean free path λ, which isn't calculated. Correlations that make electrons heavier are left out.", "The remaining notes are on the crystal's structure and ground state.", "Pr is calculated as trivalent, with its 4f electrons held in the core, so their moment and levels are left out. Its PAW file is pslibrary's, regenerated with an added f projector that was set by agreement with VASP.", "The ground state's values with spin–orbit coupling are our DFT code's without it, plus the changes that VASP finds in r²SCAN, since our DFT code can't add it with our PAW files that hold 4f electrons in the core."], "structure": {"cell": {"a": 11.079, "c": 5.408}, "sites": [["Pr", "3f", 0.2058, 0, 0], ["Pr", "3f", 0.5786, 0, 0], ["Pr", "6k", 0.1868, 0.4577, 0.5], ["Re", "2c", "1/3", "2/3", 0], ["Re", "3g", 0.8468, 0, 0.5], ["C", "3g", 0.2036, 0, 0.5], ["C", "3g", 0.5515, 0, 0.5], ["C", "3g", 0.6733, 0, 0.5], ["C", "6j", 0.1905, 0.4771, 0]], "relaxed_in": "r²SCAN", "starting_structure": "a calculated one from the Materials Project"}, "values": {"plasma_frequency_eV": 1.17, "rms_fermi_velocity_1e5_m_per_s": 2.03, "resistivity_times_mean_free_path_1e-16_ohm_m2": 81.3, "lowest_plasma_frequency_eV": 0.93, "highest_plasma_frequency_eV": 1.55, "resistivity_times_mean_free_path_along_best_axis_1e-16_ohm_m2": 51.8, "resistivity_times_mean_free_path_along_worst_axis_1e-16_ohm_m2": 113}, "ground_state": {"method": "r²SCAN", "program": "our DFT code", "energy_above_hull_meV_per_atom": 0, "magnetic_order_without_4f_moments": "none"}, "notes_on_the_results": {"notes": ["The plasma frequency is 0.93 eV in the ab plane and 1.55 along c, with a root mean square of 1.17. On their own k-mesh, these sums have 0.23 states per eV and atom at the Fermi level.", "The resistivity times λ is 113 × 10⁻¹⁶ Ω m² in the ab plane and 51.8 along c, with a harmonic mean of 81.3."]}, "run_times": {"this_property": ["Our DFT code, r²SCAN single point with band energies, 5 runs (32 atoms, 128 k-points): from 27 s (bands at 25 k-points) to 2.1 min (bands at 320 k-points) on 16 vCPUs (AMD EPYC), summing to 6.1 min.", "BoltzTraP2, band interpolation and Boltzmann transport, 3 runs (32 atoms, 7 bands): from 3 s (25 irreducible k-points) to 3 s (108 irreducible k-points) on 4 vCPUs (AMD EPYC), summing to 9 s.", "Together these used 98 vCPU-minutes."]}}